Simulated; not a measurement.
{"formula": "LaNiIn", "space_group": "P-62m", "property": "electric field gradients and quadrupole couplings", "method": {"name": "r²SCAN", "program": "our DFT code", "known_error": "In our tests on 74 crystals, 83 quadrupole couplings of various elements lay typically 10% from the measured ones, and within 25% four times in five, though small ones can be far off."}, "notes": ["The gradients are for atoms at rest. Vzz is the tensor's principal value of largest size. A coupling is the size of eQVzz/h, for the isotope's tabulated quadrupole moment Q (Stone, IAEA, INDC(NDS)-0833, 2021). A site's number counts its element's sites in the structure's order.", "Spin–orbit coupling is left out, which can move the gradients at and beside In. In our tests it moved some heavy elements' by next to nothing, and Bi's in Bi₂Se₃ by over half.", "The remaining notes are on the crystal's structure and ground state.", "A real form can lie above another if it is made at high pressure or temperature. DFT can also misrank two forms, as r²SCAN puts rutile above anatase, and hcp Co above bcc."], "caution": "Some of these results are doubtful; see the notes after them.", "structure": {"cell": {"a": 7.587, "c": 4.035}, "sites": [["La", "3f", 0.4177, 0, 0], ["Ni", "1a", 0, 0, 0], ["Ni", "2d", "1/3", "2/3", 0.5], ["In", "3g", 0.7595, 0, 0.5]], "relaxed_in": "r²SCAN", "starting_structure": "a calculated one from the Materials Project"}, "values": {"sites": {"La": {"Vzz_1e21_V_per_m2": 6.39, "asymmetry": 0.0, "isotope": "139La", "quadrupole_coupling_size_MHz": 31.8, "highest_NQR_line_MHz": 6.82}, "Ni1": {"Vzz_1e21_V_per_m2": 2.63, "asymmetry": 0.0, "isotope": "61Ni", "quadrupole_coupling_size_MHz": 10.3, "highest_NQR_line_MHz": 5.15}, "Ni2": {"Vzz_1e21_V_per_m2": 7.69, "asymmetry": 0.0, "isotope": "61Ni", "quadrupole_coupling_size_MHz": 30.1, "highest_NQR_line_MHz": 15.1}, "In": {"Vzz_1e21_V_per_m2": 1.8, "asymmetry": 0.01, "Vzz_axis": "at right angles to c", "isotope": "115In", "quadrupole_coupling_size_MHz": 33.6, "highest_NQR_line_MHz": 5.59}}}, "ground_state": {"method": "r²SCAN", "program": "our DFT code", "energy_above_hull_meV_per_atom": 41, "magnetic_order": "none"}, "notes_on_the_results": {"notes": ["By Löwdin's projections, In's p orbital along the axis of Vzz holds 0.74 electrons, and the two across it 0.79 each on average. These counts move charge from anions to cations, so they compare only between sites with like neighbours, and to about 0.03 electron. So small an imbalance says little about the gradient.", "The gradient at Ni1 and Ni2 is less sure than the known error says. In our repeats of gradients over 0.3 × 10²¹ V/m² that passed our other checks, our DFT code's and VASP's sizes differed by over a quarter at 17 of 48 sites of Ni and 12 of 44 of Ir, against 4% of all others.", "At La, Ni1 and Ni2, a coarser mesh of k-points may change the gradient by up to a quarter, or by 0.04 × 10²¹ V/m² where it is small.", "The remaining notes are on the crystal's structure and ground state.", "The crystal lies 41 meV per atom above another structure of this formula, one from OQMD in space group C2/m."]}, "run_times": {"this_property": ["Our DFT code, r²SCAN single point with electric field gradients (9 atoms, 2,420 k-points): 33 s on 16 vCPUs (AMD EPYC).", "Our DFT code, r²SCAN single point with electric field gradients (9 atoms, 1,296 k-points): 44 s on 4 vCPUs (AMD EPYC).", "Our DFT code, r²SCAN single point (9 atoms, 637 k-points): 36 s on 4 vCPUs (AMD EPYC).", "Together these used 14 vCPU-minutes."]}}